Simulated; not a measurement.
{"formula": "YAgZnF6", "space_group": "P-31c", "property": "spin–orbit splittings at the band edges", "method": {"name": "r²SCAN with spin–orbit coupling", "program": "dft", "known_error": "In our tests on 11 semiconductors with no atom heavier than tellurium, r²SCAN's split-off energies were typically 5% under the measured ones (in Carrier and Wei, arXiv:cond-mat/0403409), while its gaps are usually too narrow, and its spin splittings have had only one test against measurement (Sakano et al., arXiv:1205.3005)."}, "notes": ["The bands, and so the gap, were made self-consistent with spin–orbit coupling, with no atom moved.", "The crystal has an inversion, which with time reversal keeps every level twofold, so no band's spins are split.", "The remaining notes are on the crystal's structure and ground state.", "r²SCAN puts Cu's and Ag's filled d levels too high, so such a compound's gap is typically 1 to 2 eV too narrow, and can close."], "structure": {"cell": {"a": 5.696, "c": 9.61}, "sites": [["Ag", "2b", 0, 0, 0], ["Y", "2c", "1/3", "2/3", 0.25], ["Zn", "2d", "2/3", "1/3", 0.25], ["F", "12i", 0.0195, 0.3768, 0.637]], "relaxed_in": "r²SCAN", "starting_structure": "a calculated one from the Alexandria database"}, "values": {"r²SCAN_gap_without_the_coupling_eV": 3.03, "r²SCAN_gap_with_the_coupling_eV": 2.94, "valence_top_at": "Γ", "conduction_bottom_at": "Γ", "valence_spin_splitting_meV": 0, "valence_spin_splitting_coefficient_α_eV_Å": 0, "conduction_spin_splitting_meV": 0, "conduction_spin_splitting_coefficient_α_eV_Å": 0}, "ground_state": {"method": "r²SCAN", "program": "dft", "energy_above_hull_meV_per_atom": 118, "magnetic_order": "none"}, "notes_on_the_results": {"notes": ["Without the coupling, neither edge is a threefold level that lies clear of the other bands, so no split-off energy is given."]}, "run_times": {"this_property": ["r²SCAN+SOC single point with band energies (18 atoms, 48 k-points, with a search for the band edges over many further k-points): 12 s on 16 vCPUs (AMD EPYC)."]}}